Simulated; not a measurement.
{"formula": "Np3As4", "space_group": "I-43d", "property": "relaxed structure and formation energy", "method": {"name": "r²SCAN", "program": "dft", "known_error": "On compounds of Pa to Cm in our tests, with or without rVV10, it missed over 50 measured formation enthalpies by 0.07 to 0.08 eV per atom and 147 volumes by 2.2% on average."}, "notes": ["A learned potential took the relaxation's first steps, and DFT finished it. No distortion of lower symmetry was looked for, except any that an order of spins or orbitals brings, so the crystal may be unstable against one.", "The values with spin–orbit coupling rest on a further run, with no atom moved and the spins started along c. All the others leave it out. With Pa to Cm we haven't tested the coupling's effect on the formation energy against measurement, and it can differ much between functionals and between programs.", "The hull is built from a list of measured and predicted phases of these elements, in the same method. Most of those were relaxed by a learned potential and then loosely by DFT, which in a few left the potential's cell as it was.", "In our tests the cohesive energies of Th to Cm missed by up to 1 eV per atom.", "The states at the Fermi level are averaged over about 0.1 eV.", "Our list of phases has no other structure of this formula, so none was compared.", "A partly filled 5f shell has several states in r²SCAN, and a calculation can end in one that is up to 0.1 eV per atom above the lowest, with another gap and another ranking of the magnetic orders. In our tests, r²SCAN's volumes for metals with moments on uranium, plutonium or americium ran from 6% too small to 15% too large.", "The moments on neptunium are the spins alone, without the orbital moment, which opposes the spin and is usually as large or larger. The real moments on neptunium, and their order, may be quite different, and in many such metals they vanish.", "Neptunium has no stable isotope, so this crystal is radioactive.", "DFT can miss strong correlation in the 5f bands of neptunium, so the real states at the Fermi level may be quite different.", "r²SCAN can give a metal moments that are too large, or that the real one lacks, and can choose the wrong order."], "caution": "Some of these results are doubtful; see the notes after them.", "values": {"formation_energy_eV_per_atom": -1.168, "energy_above_hull_meV_per_atom": 33, "cohesive_energy_eV_per_atom": 4.68, "band_gap_eV": 0.0, "states_at_fermi_level_per_eV_per_atom": 0.7, "unenhanced_sommerfeld_coefficient_mJ_per_K2_per_mol_of_atoms": 1.65, "density_g_per_cm3": 10.29, "volume_Å3_per_atom": 23.3, "magnetic_order": "antiferromagnetic", "kind_of_order_is_decided_in_this_method": true, "net_moment_μB_per_formula_unit": 0.0, "formation_energy_with_spin_orbit_eV_per_atom": -1.141, "band_gap_with_spin_orbit_eV": 0.0, "states_at_fermi_level_with_spin_orbit_per_eV_per_atom": 0.75, "dimensions_of_bonding": 3, "is_polar": false, "nearest_neighbours_Å": {"Np–As": 2.95}, "neighbours": {"Np": "8 As (4 at 2.95 and 4 at 3.05 Å)", "As": "6 Np (3 at 2.95 and 3 at 3.05 Å)"}, "lowest_mixture_of_other_formulas": [{"formula": "NpAs", "space_group": "Fm-3m", "share_of_atoms": 0.571, "formation_energy_eV_per_atom": -1.378, "structure_is_from": "the Materials Project"}, {"formula": "NpAs2", "space_group": "P2_1", "share_of_atoms": 0.429, "formation_energy_eV_per_atom": -0.966, "structure_is_by_analogy": true}], "energy_above_that_mixture_meV_per_atom": 33}, "measured": ["Measured: saturation moment per atom 0.57 μB (magnetization)."], "structure": {"cell": {"a": 8.674}, "sites": [["Np", "12a", 0.375, 0, 0.25], ["As", "16c", 0.0778, 0.0778, 0.0778]], "relaxed_in": "r²SCAN", "before_relaxation": {"source": "a calculated one from the Materials Project", "space_group": "I-43d", "cell": {"a": 8.588}, "sites": [["Np", "12a", 0.375, 0, 0.25], ["As", "16c", 0.0785, 0.0785, 0.0785]]}}, "notes_on_the_results": {"notes": ["Through its 8 As, Np shares faces with 8 Np, edges with 4 Np, and corners with 8 Np.", "The formation energy is relative to α-Np and black As (not its usual form).", "The NpAs₂ in the mixture lies 41 meV per atom below a measured form, which is in space group P4/nmm (COD 1008990).", "The relaxed crystal is itself among the listed phases, one from the Materials Project, and the Materials Project or the COD lists a sample in its space group.", "In its magnetic order, a distortion strains the crystal by up to 0.8% and shifts atoms by up to 0.02 Å, which is averaged out in the structure that is given."]}, "run_times": {"relaxation_and_ground_state": ["r²SCAN single point, 7 runs (14 atoms, spin-polarised): from 65 s (3×3×3 k-mesh) to 12 min (4×4×4 k-mesh, light settings) on 4 vCPUs (AMD EPYC), summing to 27 min.", "r²SCAN single point, 9 runs (spin-polarised): from 2.0 min to 13 min (both of those: 14 atoms, 4×4×4 k-mesh, light settings) on 16 vCPUs (AMD EPYC), summing to 50 min.", "r²SCAN single point, 2 runs (28 atoms, 128 k-points, spin-polarised): 41 min each on 32 vCPUs (AMD EPYC).", "r²SCAN relaxation, 6 runs (14 atoms, spin-polarised): from 1.9 min (4×4×4 k-mesh, 6 steps) to 56 min (5×5×5 k-mesh, 9 steps) on 16 vCPUs (AMD EPYC), summing to 2.7 h.", "r²SCAN relaxation, 4 runs (spin-polarised): from 54 min (14 atoms, 256 k-points, 2 steps) to 2.5 h (28 atoms, 75 k-points, 7 steps) on 32 vCPUs, summing to 6.9 h.", "r²SCAN relaxation, with its SCF unconverged, 7 runs (spin-polarised): from 3.0 min (14 atoms, 5×5×5 k-mesh) to 15 min (14 atoms, 256 k-points) on 16 vCPUs, summing to 64 min.", "r²SCAN single point, with its SCF unconverged, 2 runs (28 atoms, 128 k-points, spin-polarised): 17 to 51 min each on 16 vCPUs (AMD EPYC).", "r²SCAN single point with band energies (14 atoms, 256 k-points, bands at 239 k-points, spin-polarised): 10 min on 16 vCPUs (AMD EPYC).", "r²SCAN single point with density of states (14 atoms, 4×4×4 k-mesh, 8×8×8 k-mesh for the density of states, spin-polarised): 3.8 min on 16 vCPUs (AMD EPYC).", "r²SCAN+SOC single point with density of states (14 atoms, 4×4×4 k-mesh, 8×8×8 k-mesh for the density of states): 40 min on 16 vCPUs (AMD EPYC).", "Together these used 373 vCPU-hours."]}}